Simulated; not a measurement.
{"formula": "CuInSe2", "space_group": "I-42d", "property": "relaxed structure and ground state", "method": {"name": "revPBE", "program": "dft", "in_general": "The crystal is relaxed with density functional theory in a plane-wave PAW code, using revPBE, a GGA functional, with spin. DFT starts from a learned potential's guess (PET-MAD or PET-OMat) where that lies near the starting structure, and from the starting structure too where the guess goes far. A few collinear magnetic orders are tried wherever a moment survives, and the relaxation keeps the starting symmetry unless such an order lowers it. All this is at 0 K, for perfectly ordered crystals, without zero-point energy, spin–orbit coupling, a Hubbard U or long-range dispersion forces."}, "values": {"volume_Å3_per_atom": 26.15, "density_g_per_cm3": 5.34, "formation_energy_eV_per_atom": -0.413, "band_gap_eV": 0.0, "magnetic_order": "none"}, "structure": {"cell": {"a": 5.924, "c": 11.921}, "sites": [["Cu", "4a", 0, 0, 0], ["In", "4b", 0, 0, 0.5], ["Se", "8d", 0.2201, 0.25, 0.125]], "relaxed_in": "revPBE", "starting_structure": "a measured one from the Crystallography Open Database", "before_relaxation": {"space_group": "I-42d", "cell": {"a": 5.784, "c": 11.621}, "sites": [["Cu", "4a", 0, 0, 0], ["In", "4b", 0, 0, 0.5], ["Se", "8d", 0.2274, 0.25, 0.125]]}}, "measured": ["Measured at 293 K: a = 5.784 Å and c = 11.621 Å (Souilah et al., Journal of Solid State Chemistry, 2010; COD 1563481). The relaxed volume is 7.6% larger. In the measured cell, the relaxed fractional coordinates put every atom within 0.05 Å of its measured place."], "notes_on_the_results": {"notes": ["Relaxed CuInSe₂: space group I-42d, 8 atoms in the primitive cell, 26.15 Å³ per atom, 5.34 g/cm³", "Neighbours: Cu has 4 Se at 2.47 Å [CuSe₄ tetrahedron]. In has 4 Se at 2.68 Å [InSe₄ tetrahedron]. Se has 2 Cu at 2.47 Å and 2 In at 2.68 Å.", "Formation energy: −0.413 eV per atom, from fcc Cu (space group Fm-3m), tetragonal In (space group I4/mmm) and trigonal Se (space group P3_121).", "Magnetism: no moments. No lower state came from starting with parallel spins.", "Band gap (revPBE): none, or under 0.05 eV, as the valence and conduction bands touch or nearly do. They are at most 0.01 eV apart, and the search goes no further. The density of states at the Fermi level, averaged over about 0.1 eV, is under 0.02 per eV per atom."]}, "run_times": {"this_calculation": ["revPBE single point, 5 runs (8 atoms): from 5 s (147 k-points, light settings) to 56 s (147 k-points, spin-polarised, light settings) on 4 vCPUs (Intel Xeon), summing to 2.0 min.", "revPBE relaxation (8 atoms, 200 k-points, 7 steps): 53 s on 4 vCPUs (Intel Xeon).", "revPBE single point with band energies, 3 runs (8 atoms, 200 k-points): from 9 s (bands at 3 k-points) to 31 s (bands at 112 k-points) on 4 vCPUs (Intel Xeon), summing to 51 s.", "revPBE single point with band energies (8 atoms, 200 k-points, bands at 301 k-points): 22 s on 16 vCPUs (Intel Xeon).", "Together these used 21 vCPU-minutes."]}}